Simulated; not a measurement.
{"series": "Capture at the (+2/+1) level of defects on a site of In in bixbyite In₂O₃", "what_changes": "the atom that is put in", "about": "These values are gathered from the members' own records, and the series may have further members that aren't given here. A pair of members is compared in the methods that have both. The methods disagree on it if two put it in opposite orders, each by more than any stated margin, and it's otherwise too close to tell if one is within that margin. Signs are counted likewise. A percentage is null where the mean size is within the margin. Agreement between methods doesn't show that they're right.", "quantities": [{"quantity": "the level above the valence band, in eV", "methods_and_checks": ["DFT, in supercells of 120 to 224 sites, with the screened hybrid HSE06, r²SCAN with 1/ε∞ of exact exchange (DD-r²SCAN), the middle-range hybrid HISS and plain r²SCAN. Each has its own band edges and its own curves, along the line between the two charges' minima. A small v is a vacancy. HSE06's levels passed their lab check, missing 55 measured ones, mostly in Si, Ge and GaN, by 0.13 eV on average (10% of the gap), while HISS's and r²SCAN's failed it. HSE06's differences within a host missed by 0.14 eV, nearly their own mean size, its only three in oxides were about 0.4 eV too shallow, and no gate oxide or silicon nitride was checked."], "members": [{"member": "v_In", "note": "It lies on site 2 of In's 2 kinds (6 O at a mean 2.19 Å in the crystal). Its own record has further notes. It's outside the gap in r²SCAN. The search for starts, in HSE06 or r²SCAN, met a state well under its own lowest v_In(+1), at this charge or another, in which the host had rearranged further or another defect had formed. That state wasn't taken as a start.", "HSE06": 0.57, "DD-r²SCAN": 1.14, "HISS": 1.11}, {"member": "V_In", "note": "It lies on site 2 of In's 2 kinds (6 O at a mean 2.19 Å in the crystal).", "HSE06": 1.55, "DD-r²SCAN": 1.8, "HISS": 1.57, "r²SCAN": 1.26}, {"member": "Cr_In", "note": "It lies on site 2 of In's 2 kinds (6 O at a mean 2.19 Å in the crystal).", "HSE06": 0.62, "DD-r²SCAN": 0.78, "HISS": 0.65}, {"member": "Fe_In", "note": "It lies on site 1 of In's 2 kinds (6 O at a mean 2.18 Å in the crystal). Its own record has further notes.", "HSE06": 0.4}, {"member": "Ru_In", "note": "It lies on site 1 of In's 2 kinds (6 O at a mean 2.18 Å in the crystal).", "HSE06": 1.34, "DD-r²SCAN": 1.79, "HISS": 1.53, "r²SCAN": 0.96}, {"member": "Rh_In", "note": "It lies on site 1 of In's 2 kinds (6 O at a mean 2.18 Å in the crystal). Its own record has further notes.", "DD-r²SCAN": 0.84, "HISS": 0.6}, {"member": "Ag_In", "note": "It lies on site 1 of In's 2 kinds (6 O at a mean 2.18 Å in the crystal). Its own record has further notes.", "HSE06": 0.49, "DD-r²SCAN": 0.82, "HISS": 0.72, "r²SCAN": 0.07}, {"member": "Os_In", "note": "It lies on site 1 of In's 2 kinds (6 O at a mean 2.18 Å in the crystal).", "HSE06": 2.13, "DD-r²SCAN": 2.59, "HISS": 2.49, "r²SCAN": 1.57}, {"member": "Ir_In", "note": "It lies on site 1 of In's 2 kinds (6 O at a mean 2.18 Å in the crystal).", "HSE06": 1.16, "DD-r²SCAN": 1.58, "HISS": 1.46, "r²SCAN": 0.68}, {"member": "Au_In", "note": "It lies on site 1 of In's 2 kinds (6 O at a mean 2.18 Å in the crystal). +1 is never the stable charge. Its own record has further notes.", "HSE06": 1.44, "DD-r²SCAN": 1.79, "HISS": 1.81, "r²SCAN": 0.83}, {"member": "Bi_In", "note": "It lies on site 2 of In's 2 kinds (6 O at a mean 2.19 Å in the crystal). Its own record has further notes.", "HSE06": 1.7, "DD-r²SCAN": 2.16, "HISS": 2.26, "r²SCAN": 0.93}]}, {"quantity": "the mean of the two charges' relaxation energies, in eV", "methods_and_checks": ["DFT, in supercells of 120 to 224 sites, with the screened hybrid HSE06, r²SCAN with 1/ε∞ of exact exchange (DD-r²SCAN), the middle-range hybrid HISS and plain r²SCAN. Each has its own band edges and its own curves, along the line between the two charges' minima. A small v is a vacancy. These missed their lab check: 20 in HSE06, mostly in GaN, were too large by 0.17 eV on average (53% of their mean), as an offset and not a factor, though changes within a host were good to 28%."], "members": [{"member": "v_In", "note": "It lies on site 2 of In's 2 kinds (6 O at a mean 2.19 Å in the crystal). Its own record has further notes. r²SCAN's rests on an extended curve.", "HSE06": 0.99, "DD-r²SCAN": 1.12, "HISS": 1.23, "r²SCAN": 0.42}, {"member": "V_In", "note": "It lies on site 2 of In's 2 kinds (6 O at a mean 2.19 Å in the crystal). r²SCAN's rests on an extended curve.", "HSE06": 1.08, "DD-r²SCAN": 1.14, "HISS": 1.26, "r²SCAN": 0.83}, {"member": "Cr_In", "note": "It lies on site 2 of In's 2 kinds (6 O at a mean 2.19 Å in the crystal). DD-r²SCAN's and r²SCAN's rest on an extended curve.", "HSE06": 1.16, "DD-r²SCAN": 1.2, "HISS": 1.3, "r²SCAN": 0.92}, {"member": "Fe_In", "note": "It lies on site 1 of In's 2 kinds (6 O at a mean 2.18 Å in the crystal). Its own record has further notes. r²SCAN's rests on an extended curve.", "HSE06": 0.94, "DD-r²SCAN": 0.91, "r²SCAN": 0.9}, {"member": "Ru_In", "note": "It lies on site 1 of In's 2 kinds (6 O at a mean 2.18 Å in the crystal).", "HSE06": 0.72, "DD-r²SCAN": 0.76, "HISS": 0.82, "r²SCAN": 0.61}, {"member": "Rh_In", "note": "It lies on site 1 of In's 2 kinds (6 O at a mean 2.18 Å in the crystal). Its own record has further notes.", "HSE06": 0.76, "DD-r²SCAN": 0.82, "HISS": 0.91, "r²SCAN": 0.52}, {"member": "Ag_In", "note": "It lies on site 1 of In's 2 kinds (6 O at a mean 2.18 Å in the crystal). Its own record has further notes.", "HSE06": 0.92, "DD-r²SCAN": 0.97, "HISS": 1.08, "r²SCAN": 0.68}, {"member": "Os_In", "note": "It lies on site 1 of In's 2 kinds (6 O at a mean 2.18 Å in the crystal). r²SCAN's rests on an extended curve.", "HSE06": 0.75, "HISS": 0.86, "r²SCAN": 0.61}, {"member": "Ir_In", "note": "It lies on site 1 of In's 2 kinds (6 O at a mean 2.18 Å in the crystal).", "HSE06": 0.76, "DD-r²SCAN": 0.81, "HISS": 0.88, "r²SCAN": 0.62}, {"member": "Au_In", "note": "It lies on site 1 of In's 2 kinds (6 O at a mean 2.18 Å in the crystal). +1 is never the stable charge. Its own record has further notes. r²SCAN's rests on an extended curve.", "HSE06": 1.29, "DD-r²SCAN": 1.36, "HISS": 1.47, "r²SCAN": 1.08}, {"member": "Bi_In", "note": "It lies on site 2 of In's 2 kinds (6 O at a mean 2.19 Å in the crystal). Its own record has further notes. HSE06's, DD-r²SCAN's, HISS's and r²SCAN's rest on an extended curve.", "HSE06": 0.92, "HISS": 1.15, "r²SCAN": 0.76}]}, {"quantity": "the classical barrier to capturing an electron, in eV, where the level is in the gap and the curves give one under 2.5", "methods_and_checks": ["DFT, in supercells of 120 to 224 sites, with the screened hybrid HSE06, r²SCAN with 1/ε∞ of exact exchange (DD-r²SCAN), the middle-range hybrid HISS and plain r²SCAN. Each has its own band edges and its own curves, along the line between the two charges' minima. A small v is a vacancy. These missed their lab check: half of 16 in HSE06 were 0.12 to 2.3 eV where the measured activation energy is under 0.09, so a high one doesn't show that the real capture is slow."], "members": [{"member": "v_In", "note": "It lies on site 2 of In's 2 kinds (6 O at a mean 2.19 Å in the crystal). Its own record has further notes. HSE06's, DD-r²SCAN's and HISS's rest on an extended curve."}, {"member": "V_In", "note": "It lies on site 2 of In's 2 kinds (6 O at a mean 2.19 Å in the crystal).", "HSE06": 0.0, "DD-r²SCAN": 0.04, "HISS": 0.06, "r²SCAN": 0.06}, {"member": "Cr_In", "note": "It lies on site 2 of In's 2 kinds (6 O at a mean 2.19 Å in the crystal). r²SCAN's rests on an extended curve.", "r²SCAN": 0.02}, {"member": "Fe_In", "note": "It lies on site 1 of In's 2 kinds (6 O at a mean 2.18 Å in the crystal). Its own record has further notes. HSE06's, DD-r²SCAN's, HISS's and r²SCAN's rest on an extended curve.", "r²SCAN": 0.03}, {"member": "Ru_In", "note": "It lies on site 1 of In's 2 kinds (6 O at a mean 2.18 Å in the crystal). HISS's and r²SCAN's rest on an extended curve.", "r²SCAN": 0.0}, {"member": "Rh_In", "note": "It lies on site 1 of In's 2 kinds (6 O at a mean 2.18 Å in the crystal). Its own record has further notes. HSE06's, HISS's and r²SCAN's rest on an extended curve."}, {"member": "Ag_In", "note": "It lies on site 1 of In's 2 kinds (6 O at a mean 2.18 Å in the crystal). Its own record has further notes. HSE06's, DD-r²SCAN's, HISS's and r²SCAN's rest on an extended curve."}, {"member": "Os_In", "note": "It lies on site 1 of In's 2 kinds (6 O at a mean 2.18 Å in the crystal). DD-r²SCAN's and r²SCAN's rest on an extended curve.", "HSE06": 0.02, "DD-r²SCAN": 0.01, "HISS": 0.01}, {"member": "Ir_In", "note": "It lies on site 1 of In's 2 kinds (6 O at a mean 2.18 Å in the crystal). HSE06's, DD-r²SCAN's, HISS's and r²SCAN's rest on an extended curve.", "r²SCAN": 0.04}, {"member": "Au_In", "note": "It lies on site 1 of In's 2 kinds (6 O at a mean 2.18 Å in the crystal). +1 is never the stable charge. Its own record has further notes. HSE06's, DD-r²SCAN's, HISS's and r²SCAN's rest on an extended curve.", "HSE06": 0.0, "DD-r²SCAN": 0.03, "HISS": 0.02, "r²SCAN": 0.02}, {"member": "Bi_In", "note": "It lies on site 2 of In's 2 kinds (6 O at a mean 2.19 Å in the crystal). Its own record has further notes. HSE06's, DD-r²SCAN's, HISS's and r²SCAN's rest on an extended curve.", "HSE06": 0.0, "DD-r²SCAN": 0.04, "HISS": 0.01, "r²SCAN": 0.0}]}, {"quantity": "the classical barrier to capturing a hole, in eV, where the level is in the gap and the curves give one under 2.5", "methods_and_checks": ["DFT, in supercells of 120 to 224 sites, with the screened hybrid HSE06, r²SCAN with 1/ε∞ of exact exchange (DD-r²SCAN), the middle-range hybrid HISS and plain r²SCAN. Each has its own band edges and its own curves, along the line between the two charges' minima. A small v is a vacancy. These missed their lab check: half of 16 in HSE06 were 0.12 to 2.3 eV where the measured activation energy is under 0.09, so a high one doesn't show that the real capture is slow."], "members": [{"member": "v_In", "note": "It lies on site 2 of In's 2 kinds (6 O at a mean 2.19 Å in the crystal). Its own record has further notes. DD-r²SCAN's rests on an extended curve.", "HSE06": 0.04, "DD-r²SCAN": 0.0, "HISS": 0.0}, {"member": "V_In", "note": "It lies on site 2 of In's 2 kinds (6 O at a mean 2.19 Å in the crystal).", "HISS": 0.05, "r²SCAN": 0.08}, {"member": "Cr_In", "note": "It lies on site 2 of In's 2 kinds (6 O at a mean 2.19 Å in the crystal). DD-r²SCAN's rests on an extended curve.", "HSE06": 0.06, "DD-r²SCAN": 0.03, "HISS": 0.09, "r²SCAN": 0.08}, {"member": "Fe_In", "note": "It lies on site 1 of In's 2 kinds (6 O at a mean 2.18 Å in the crystal). Its own record has further notes.", "HSE06": 0.06, "DD-r²SCAN": 0.01, "HISS": 0.05, "r²SCAN": 0.06}, {"member": "Ru_In", "note": "It lies on site 1 of In's 2 kinds (6 O at a mean 2.18 Å in the crystal).", "r²SCAN": 0.06}, {"member": "Rh_In", "note": "It lies on site 1 of In's 2 kinds (6 O at a mean 2.18 Å in the crystal). Its own record has further notes. HSE06's, DD-r²SCAN's and HISS's rest on an extended curve.", "HSE06": 0.02, "DD-r²SCAN": 0.0, "HISS": 0.02, "r²SCAN": 0.07}, {"member": "Ag_In", "note": "It lies on site 1 of In's 2 kinds (6 O at a mean 2.18 Å in the crystal). Its own record has further notes.", "HSE06": 0.05, "DD-r²SCAN": 0.0, "HISS": 0.03}, {"member": "Os_In", "note": "It lies on site 1 of In's 2 kinds (6 O at a mean 2.18 Å in the crystal)."}, {"member": "Ir_In", "note": "It lies on site 1 of In's 2 kinds (6 O at a mean 2.18 Å in the crystal). HSE06's, DD-r²SCAN's, HISS's and r²SCAN's rest on an extended curve.", "HSE06": 0.09, "r²SCAN": 0.01}, {"member": "Au_In", "note": "It lies on site 1 of In's 2 kinds (6 O at a mean 2.18 Å in the crystal). +1 is never the stable charge. Its own record has further notes.", "HSE06": 0.0, "DD-r²SCAN": 0.04, "HISS": 0.02, "r²SCAN": 0.02}, {"member": "Bi_In", "note": "It lies on site 2 of In's 2 kinds (6 O at a mean 2.19 Å in the crystal). Its own record has further notes.", "r²SCAN": 0.01}]}]}